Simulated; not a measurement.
{"formula": "CrFe2CoP2", "space_group": "Pmc2_1", "property": "band gap", "method": {"name": "HSE06, without phonons or spin–orbit coupling", "program": "dft", "known_error": "In our tests on 44 magnetic insulators of 3d metals, HSE06 missed the measured gap, mostly an edge of absorption, by 0.7 eV on average, and was usually too wide."}, "notes": ["Whether the gap is direct is judged in the zone of the magnetic cell, which is twice as large as the crystal's primitive cell and folds its bands.", "HSE06 can open a false gap in a magnetic chalcogenide, pnictide or intermetallic compound of V, Cr, Fe, Co or Ni that is really a metal, or make a real gap far too wide: in one of our tests three times the measured one.", "The remaining notes are on the crystal's structure and ground state.", "r²SCAN puts the magnetic metals Cr, Fe and Co too low in energy beside many of their compounds, so one that has been made can seem unstable, most of all where that element is among its competing phases.", "A non-collinear magnetic order, of which none was calculated, may be lower.", "r²SCAN can give a metal moments that are too large, or that the real one lacks, and can choose the wrong order."], "caution": "The crystal's structure or ground state is in some doubt; see the notes after the results.", "values": {"band_gap_eV": 0.38, "gap_type": "indirect", "least_direct_gap_eV": 0.46}, "structure": {"cell": {"a": 3.575, "b": 6.584, "c": 5.786}, "sites": [["Cr", "2a", 0, 0.0731, 0], ["Fe", "2b", 0.5, 0.1923, 0.3306], ["Fe", "2b", 0.5, 0.4162, 0.9496], ["Co", "2a", 0, 0.3141, 0.6237], ["P", "2a", 0, 0.3767, 0.2475], ["P", "2b", 0.5, 0.1274, 0.7072]], "relaxed_in": "r²SCAN", "starting_structure": "a calculated one, made by putting other elements into a structure from the Materials Project or the Crystallography Open Database and relaxing it with the learned potential PET-OMat"}, "ground_state": {"method": "r²SCAN", "program": "dft", "energy_above_hull_meV_per_atom": 40, "band_gap_eV": 0.0, "magnetic_order": "antiferromagnetic"}, "notes_on_the_results": {"notes": ["The remaining notes are on the crystal's structure and ground state.", "In its magnetic order, a distortion strains the crystal by up to 0.4% and shifts atoms by up to 0.03 Å, which is averaged out in the structure that is given."]}, "run_times": {"this_property": ["HSE06 single point with band energies, 2 runs (24 atoms, 64 k-points, spin-polarised): 3.2 min (bands at 5 k-points) and 3.4 min (bands at 6 k-points) on 16 vCPUs (AMD EPYC).", "HSE06 single point (24 atoms, 64 k-points, spin-polarised): 2.0 min on 16 vCPUs (AMD EPYC).", "Together these used 2.3 vCPU-hours."]}}